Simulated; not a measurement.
{"formula": "SrGaAs", "space_group": "Pnma", "property": "Seebeck coefficient against doping and temperature", "of": {"carriers": "holes"}, "method": {"name": "Boltzmann equation at a constant relaxation time, on HSE06's bands with spin–orbit coupling, as our own script fitted them to its levels and r²SCAN's", "program": "The DFT code and BoltzTraP2 26.3.1", "known_error": "In our tests on five undoped semimetals at 300 K, it had the wrong sign in two, and missed the measured coefficients by 8 to 79 μV/K, while it gave another, Fe₂VAl, a false gap of about 1 eV. In later tests with the DFT code on ScAs and WSi₂, whose bands overlap by over 1 eV, it had the right signs, and missed their small coefficients by up to 7 μV/K. Our only test on a doped crystal whose bands overlap by over 0.1 eV in r²SCAN was Cu₃SbSe₄, which is really a semiconductor, and there it missed measured coefficients by up to 370 μV/K."}, "notes": ["BoltzTraP2 interpolated the bands from 621 k-points that symmetry leaves distinct, and misses further points near the edges by about 6 meV.", "Each mass is that of one parabolic band with as many holes and the same conductivity or Seebeck coefficient. Those are of the holes alone, and count the undoped crystal's own among them.", "The values without an axis are for grains of all orientations side by side.", "While one sign of carrier conducts, the coefficient depends on how the relaxation time changes with energy, and not on its length. The second set of values has scattering in proportion to the density of states, which in doped crystals missed measurements by more, nearly always falling short, and sometimes had the wrong sign. Among undoped semimetals it had the measured sign in CoSi, NbP, NbAs, TaAs and ScAs, but on r²SCAN's bands not in Fe₂VAl.", "Doping only moves the Fermi level in the static crystal's bands, which is crude at 10²¹ per cm³. Phonon drag and polarons are left out, and whether the crystal can be so doped or so heated isn't calculated."], "caution": "Some of these results are doubtful; see the notes after them.", "values": {"net_doping_per_cm3": [1e+18, 1e+19, 1e+20, 1e+21], "seebeck_coefficient_microvolt_per_K": {"300 K": [37, 45, 49, 11], "600 K": [23, 30, 71, 24], "900 K": [13, 17, 55, 37]}, "seebeck_coefficient_with_scattering_by_density_of_states_microvolt_per_K": {"300 K": [20, 19, -3, 13], "600 K": [21, 21, 13, 28], "900 K": [27, 27, 28, 36]}, "seebeck_coefficient_by_axis_microvolt_per_K": {"a": {"300 K": [24, 30, 37, 21], "600 K": [-12, -4, 47, 36], "900 K": [-38, -32, 15, 50]}, "b": {"300 K": [46, 53, 51, 9], "600 K": [41, 48, 80, 22], "900 K": [36, 41, 72, 35]}, "c": {"300 K": [9, 24, 45, 12], "600 K": [-23, -15, 44, 27], "900 K": [-43, -39, 6, 40]}}, "conductivity_over_relaxation_time_1e18_per_ohm_m_s": {"300 K": [12, 13, 23, 82], "600 K": [18, 18, 23, 80], "900 K": [25, 25, 27, 79]}, "conductivity_over_relaxation_time_by_axis_1e18_per_ohm_m_s": {"a": {"300 K": [4.4, 4.6, 7.0, 24], "600 K": [6.1, 6.2, 7.1, 24], "900 K": [8.7, 8.7, 8.8, 24]}, "b": {"300 K": [26, 28, 51, 190], "600 K": [37, 38, 51, 190], "900 K": [51, 52, 60, 180]}, "c": {"300 K": [6.3, 6.5, 11, 33], "600 K": [9.8, 9.8, 11, 32], "900 K": [14, 14, 14, 32]}}, "undoped_seebeck_coefficient_microvolt_per_K": {"300 K": 36, "600 K": 22, "900 K": 12}, "undoped_seebeck_coefficient_with_scattering_by_density_of_states_microvolt_per_K": {"300 K": 21, "600 K": 21, "900 K": 27}, "undoped_seebeck_coefficient_by_axis_microvolt_per_K": {"a": {"300 K": 23, "600 K": -13, "900 K": -38}, "b": {"300 K": 45, "600 K": 40, "900 K": 36}, "c": {"300 K": 7, "600 K": -24, "900 K": -44}}, "undoped_conductivity_over_relaxation_time_1e18_per_ohm_m_s": {"300 K": 12, "600 K": 18, "900 K": 25}, "undoped_conductivity_over_relaxation_time_by_axis_1e18_per_ohm_m_s": {"a": {"300 K": 4.4, "600 K": 6.1, "900 K": 8.7}, "b": {"300 K": 26, "600 K": 37, "900 K": 51}, "c": {"300 K": 6.3, "600 K": 9.8, "900 K": 14}}, "undoped_carriers_of_each_sign_per_cm3": {"300 K": 2.1e+19, "600 K": 4.7e+19, "900 K": 9.1e+19}, "fermi_level_below_the_valence_band_top_eV": {"300 K": [0.06, 0.07, 0.15, 0.45], "600 K": [0.06, 0.07, 0.13, 0.45], "900 K": [0.06, 0.07, 0.12, 0.45]}, "conductivity_mass_in_electron_masses": {"300 K": [0.08, 0.084, 0.13, 0.34], "600 K": [0.13, 0.13, 0.16, 0.35], "900 K": [0.18, 0.18, 0.2, 0.36]}, "seebeck_mass_in_electron_masses": {"300 K": [0.4, 0.4, 0.43, 0.36], "600 K": [0.47, 0.48, 0.51, 0.4], "900 K": [0.54, 0.54, 0.55, 0.42]}, "highest_power_factor_over_relaxation_time_1e10_W_per_m_K2_s": {"300 K": 6.8, "600 K": 19, "900 K": 25}, "doping_at_that_power_factor_per_cm3": {"300 K": 3e+20, "600 K": 3e+20, "900 K": 4e+20}, "seebeck_coefficient_at_that_power_factor_microvolt_per_K": {"300 K": 40, "600 K": 70, "900 K": 73}, "overlap_of_these_bands_eV": 0.14}, "structure": {"cell": {"a": 7.474, "b": 4.648, "c": 8.845}, "sites": [["Sr", "4c", 0.1279, 0.25, 0.1651], ["Ga", "4c", 0.4917, 0.25, 0.9299], ["As", "4c", 0.1611, 0.25, 0.8203]], "relaxed_in": "r²SCAN+rVV10", "starting_structure": "a calculated one from the Alexandria database"}, "ground_state": {"method": "r²SCAN+rVV10", "program": "dft", "energy_above_hull_meV_per_atom": 19, "magnetic_order": "none"}, "notes_on_the_results": {"notes": ["The bands are r²SCAN's, corrected by a fit to HSE06's own levels at 62 k-points. Near the edges the fit misses a point that is left out of it by about 22 meV, on average.", "The bands have an overlap of 0.14 eV, against an overlap of 0.15 eV in r²SCAN with spin–orbit coupling. A narrow gap or an overlap can change much with the method, and these results with it. HSE06 was made self-consistent on a thin k-mesh, which can widen a narrow gap by about 0.05 eV.", "Within 0.3 eV of their top, the valence bands have maxima at a point near k = (0.35, 0, 0.19) (4 valleys) and at a point near k = (0.21, 0, 0.33) (4 valleys, 0.01 eV lower). Here k is in the reciprocal axes of the conventional cell. Near the conduction band's bottom the fit misses one of HSE06's own levels by 27 meV. Valleys with a barrier of under 15 meV between them count as one.", "If the real crystal has a gap, even HSE06 may leave it too narrow or closed, since the structure was relaxed without one, which can move the bonds that set it.", "The undoped crystal's own electrons and holes change the coefficient by 10 μV/K or more up to 10¹⁹ per cm³ at 300 K, up to 10²⁰ at 600 K and up to 10²⁰ at 900 K, and the second set's often at heavier doping and lower temperature too. Those values hang on the overlap, and on giving electrons and holes the same relaxation time.", "The undoped values hang on the overlap, and the coefficient above all on the assumption that electrons and holes have the same relaxation time.", "The highest power factor is sought among the dopings of 10¹⁷ to 10²¹ per cm³ that give the coefficient the carriers' own sign, and leave the Fermi level within 0.5 eV of the overlap. At 300, 600 and 900 K its coefficient is under 100 μV/K in size, so the carriers' own conduction of heat would leave a poor thermoelectric.", "The remaining notes are on the crystal's structure and ground state.", "The ground state's bands, in r²SCAN+rVV10, touch or overlap only slightly, and that functional can close a real gap."]}, "run_times": {"this_property": ["r²SCAN single point, 2 runs (12 atoms): 7 s (45 k-points) and 28 s (280 k-points) on 4 vCPUs (AMD EPYC).", "r²SCAN single point with band energies, 3 runs (12 atoms, 144 k-points): from 14 s (bands at 50 k-points) to 22 s (bands at 457 k-points) on 16 vCPUs, summing to 54 s.", "r²SCAN single point with band energies (12 atoms, 144 k-points, bands at 10 k-points): 18 s on 4 vCPUs (AMD EPYC).", "r²SCAN+SOC single point with band energies, 12 runs (12 atoms, 200 k-points): from 19 s (bands at 8 k-points) to 59 s (bands at 83 k-points) on 16 vCPUs, summing to 8.2 min.", "Gaussian-process model of a hybrid's correction to the bands, 5 runs: 2 to 3 s each on 4 vCPUs (Intel Xeon), summing to 12 s.", "HSE06+SOC single point with band energies, 5 runs (12 atoms, 18 k-points, light settings): from 60 s (bands at 12 k-points) to 90 s (bands at 9 k-points) on 32 vCPUs, summing to 6.0 min.", "BoltzTraP2, band interpolation and Boltzmann transport (12 atoms, 8 bands, 621 irreducible k-points): 12 s on 4 vCPUs (Intel Xeon).", "BoltzTraP2, band interpolation and search for valleys (12 atoms, 8 bands, 621 irreducible k-points): 11 s on 4 vCPUs (Intel Xeon).", "Together these used 5.7 vCPU-hours."]}}